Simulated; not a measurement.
{"formula": "Sc3CoIr2", "space_group": "Cmmm", "property": "Mössbauer parameters", "of": {"nucleus": "193Ir"}, "method": {"name": "r²SCAN", "program": "dft", "known_error": "These runs use the DFT code's usual PAW data, as the ground state did."}, "notes": ["The hyperfine field rests on the calculated magnetic order, leaves out its orbital and dipolar parts, which can be as large, and isn't given as a value. It has hardly been tested at this nucleus, and may be several times off.", "Spin–orbit coupling is left out, which can move the gradients at and beside Ir. In our tests it moved some heavy elements' by next to nothing, and Bi's in Bi₂Se₃ by over half.", "The gradients are those of the magnetic state, whose order, uneven filling of the orbitals or slight distortion can give a site a gradient or an asymmetry that the structure's symmetry forbids.", "Where the asymmetry is near 1, the signs and Vzz's axis say little.", "The remaining notes are on the crystal's structure and ground state.", "r²SCAN puts the magnetic metals Cr, Fe and Co too low in energy beside many of their compounds, so one that has been made can seem unstable, most of all where that element is among its competing phases.", "r²SCAN can give a metal moments that are too large, or that the real one lacks, and can choose the wrong order."], "caution": "The crystal's structure or ground state is in some doubt; see the notes after the results.", "structure": {"cell": {"a": 4.506, "b": 13.513, "c": 6.407}, "sites": [["Sc", "4k", 0, 0, 0.247], ["Sc", "8n", 0, 0.3318, 0.2451], ["Co", "4i", 0, 0.1667, 0], ["Ir", "2b", 0.5, 0, 0], ["Ir", "2c", 0.5, 0, 0.5], ["Ir", "4j", 0, 0.1663, 0.5]], "relaxed_in": "r²SCAN", "starting_structure": "a calculated one from the Alexandria database"}, "values": {"sites": {"Ir1": {"isomer_shift_mm_per_s": 1.86, "quadrupole_splitting_mm_per_s": 0.86, "Vzz_1e21_V_per_m2": 5.59, "asymmetry": 0.06, "Vzz_axis": "along c", "contact_hyperfine_field_T": null}, "Ir2": {"isomer_shift_mm_per_s": 0.97, "quadrupole_splitting_mm_per_s": 0.38, "Vzz_1e21_V_per_m2": 2.2, "asymmetry": 0.83, "Vzz_axis": "along c", "contact_hyperfine_field_T": null}, "Ir3": {"isomer_shift_mm_per_s": 1.39, "quadrupole_splitting_mm_per_s": -0.53, "Vzz_1e21_V_per_m2": -3.37, "asymmetry": 0.28, "Vzz_axis": "along c", "contact_hyperfine_field_T": null}}, "mean_isomer_shift_mm_per_s": 1.4}, "ground_state": {"method": "r²SCAN", "program": "dft", "energy_above_hull_meV_per_atom": 14, "magnetic_order": "ferrimagnetic"}, "notes_on_the_results": {"notes": ["The parameters are for atoms at rest. Velocities are for the γ ray of 73 keV. The splitting has the sign of eQVzz, for the ground level's tabulated quadrupole moment Q of +751 mb (Stone, IAEA, INDC(NDS)-0833, 2021). A site's number counts its element's sites in the structure's order.", "At Ir1 the calculation gives a contact hyperfine field of +57.5 T, counted as positive along the crystal's net spin moment.", "At Ir2 the calculation gives a contact hyperfine field of −6.1 T, counted as positive along the crystal's net spin moment.", "At Ir3 the calculation gives a contact hyperfine field of +18.4 T, counted as positive along the crystal's net spin moment.", "By Löwdin's projections in the DFT code, Ir1's d orbitals hold 8.14 electrons, and dxy + dx²−y² − (dxz + dyz)/2 − dz² is +0.05, with z along the axis of Vzz; Ir2's d orbitals hold 8.12 electrons, and dxy + dx²−y² − (dxz + dyz)/2 − dz² is +0.01, with z along the axis of Vzz; Ir3's d orbitals hold 8.12 electrons, and dxy + dx²−y² − (dxz + dyz)/2 − dz² is −0.04, with z along the axis of Vzz. These counts move charge from anions to cations, so they compare only between sites with like neighbours, and to about 0.03 electron. A positive imbalance makes Vzz more positive, but uneven p orbitals, which aren't counted, often outweigh it.", "The isomer shift is against Ir metal, from the density at the nucleus by a straight line that is fitted to the measured shifts of 7 sites. So few sites make the known error itself unsure, and five of them are complex ions, which we calculated in salts of our own choice.", "The remaining notes are on the crystal's structure and ground state.", "Another structure of this formula, one built by analogy with a form of Sc₃RhIr₂, in space group P-3m1, lies 12 meV per atom below the crystal."]}, "run_times": {"this_property": ["r²SCAN single point with electric field gradients (12 atoms, 960 k-points, spin-polarised): 71 s on 16 vCPUs (Intel Xeon).", "r²SCAN single point with electric field gradients on a coarser k-mesh as a check (12 atoms, 480 k-points, spin-polarised): 2.0 min on 4 vCPUs (Intel Xeon).", "r²SCAN single point (12 atoms, 480 k-points, spin-polarised): 93 s on 16 vCPUs (Intel Xeon).", "Together these used 52 vCPU-minutes."]}}